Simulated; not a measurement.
{"material": "PtTeS on GaS", "family": "stacked monolayers of unlike semiconductors", "design": {"first": "GaS", "second": "PtTeS"}, "what": "The band offsets of one monolayer on another. The barrier for an electron is the second sheet's conduction edge less the first's, and for a hole the first's valence edge less the second's. Where a sheet's two faces are of different elements, the one named last faces the other sheet. A polar sheet's free structure may be given either way up. No sheet's stability was tested. Structures are Cartesian, in Å.", "method": "Each free sheet is relaxed in r²SCAN+rVV10 within its structure type, after a rough relaxation in PBEsol. Its band edges against the vacuum are HSE06's, with r²SCAN's shift by spin–orbit coupling. A slightly strained common cell, relaxed in r²SCAN+rVV10, adds the dipole that joining makes. It stands for a twisted or incommensurate stack, on which the spacing and binding depend. The sheets' mixing of states and screening of each other are left out, as are excitons, and an alloy is one ordered cell. All is in VASP, without spin polarisation.", "check_against_measurements": {"summary": "No barrier for electrons was scored against a measurement in this family. Five between dichalcogenides of Mo, W or Pt were missed by 0.07 eV on average (Baranowski 2017, Li 2021, Catanzaro 2023, Zhao 2024, Zhang 2025). The one that was found for another sheet, from MoS₂ into BN, is converted from two measurements for holes that disagree (Xing 2020, Huberich 2026), and the calculation is 1.3 eV under their mean. The barrier for holes failed its check, mostly through doubtful measurements that it missed by up to 2.8 eV, as from WSe₂ into SnS₂ (Zribi 2019). It was 0.4 to 0.5 eV too small into BN from three dichalcogenides (Ulstrup 2019, Sushko 2020, Magorrian 2022), and 0.4 too large from MoSe₂ into PbI₂ (Xiao 2020). From WS₂ into GaS it is 0.97 eV, against 0.58 for stoichiometric GaS and 0.92 for a sulphur-poor film (Lu 2021). The least change below is a guess from those misses. No binding energy was checked.", "properties": {"barrier for electrons": {"bar": "unchecked", "least_change_taken_as_resolved": "0.6 eV"}}, "failed": {"barrier for holes": "an error in a change of 1.12 eV, against a bar of 0.35 and 1.07 for predicting no change, mostly through three doubtful measurements among nine"}}, "caution": "Some of these results are doubtful; see the notes after them.", "first": {"name": "GaS", "formula": "GaS", "structure_type": "like GaSe, with pairs of bonded cations", "edges_against_the_facing_vacuum_eV": {"r2SCAN": {"valence": -6.477, "conduction": -3.628}, "HSE06": {"valence": -6.811, "conduction": -3.51}, "HSE06_with_spin_orbit_shift": {"valence": -6.807, "conduction": -3.509}}, "edges_in_this_cell's_zone": ["0.34 Å⁻¹ from Γ", "M"], "gap_eV": 3.297, "least_direct_gap_eV": 3.82, "vacuum_rise_from_far_to_facing_side_eV": 0.0, "before_relaxing": {"symbols": ["S", "Ga", "Ga", "S"], "cell": [[3.4958, 0.0, 0.0], [-1.7479, 3.027452, 0.0], [0.0, 0.0, 18.517846]], "positions": [[0.0, 2.018301, 7.0], [0.0, 0.0, 8.038923], [0.0, 0.0, 10.478923], [0.0, 2.018301, 11.517846]]}, "relaxed": {"symbols": ["S", "Ga", "Ga", "S"], "cell": [[3.574396, 0.0, 0.0], [-1.787198, 3.095518, 0.0], [0.0, 0.0, 18.595889]], "positions": [[-0.0, 2.063679, 7.0], [-0.0, 0.0, 8.078039], [-0.0, 0.0, 10.51785], [-0.0, 2.063679, 11.595889]]}}, "second": {"name": "PtTeS", "formula": "PtTeS", "structure_type": "octahedra, like CdI₂", "edges_against_the_facing_vacuum_eV": {"r2SCAN": {"valence": -6.576, "conduction": -5.498}, "HSE06": {"valence": -6.78, "conduction": -5.339}, "HSE06_with_spin_orbit_shift": {"valence": -6.597, "conduction": -5.367}}, "edges_in_this_cell's_zone": ["Γ", "K"], "gap_eV": 1.23, "least_direct_gap_eV": 1.786, "vacuum_rise_from_far_to_facing_side_eV": 1.621, "before_relaxing": {"symbols": ["S", "Pt", "Te"], "cell": [[3.4463, 0.0, 0.0], [-1.72315, 2.984583, 0.0], [0.0, 0.0, 17.243592]], "positions": [[-0.0, 1.989722, 7.0], [0.0, 0.0, 8.359818], [1.72315, 0.994861, 10.243592]]}, "relaxed": {"symbols": ["S", "Pt", "Te"], "cell": [[3.755893, 0.0, 0.0], [-1.877947, 3.252699, 0.0], [0.0, 0.0, 16.6527]], "positions": [[-0.0, 2.168466, 7.0], [-0.0, 0.0, 8.208981], [1.877947, 1.084233, 9.6527]]}}, "alignment": "type I, with both carriers lowest in PtTeS", "barriers_from_first_into_second_eV": {"electron": -1.67, "hole": -0.398}, "stack": {"principal_strains": [[0.0048, 0.0048], [-0.0047, -0.0047]], "spacing_A": 3.334, "rigid_binding_meV_per_A2": 13.8, "rise_of_second_sheet_by_the_dipole_eV": 0.188, "before_relaxing": {"symbols": ["S", "Ga", "Ga", "S", "S", "Ga", "Ga", "S", "S", "Ga", "Ga", "S", "S", "Ga", "Ga", "S", "S", "Ga", "Ga", "S", "S", "Ga", "Ga", "S", "S", "Ga", "Ga", "S", "S", "Ga", "Ga", "S", "S", "Ga", "Ga", "S", "S", "Ga", "Ga", "S", "S", "Ga", "Ga", "S", "S", "Ga", "Ga", "S", "S", "Ga", "Ga", "S", "S", "Pt", "Te", "S", "Pt", "Te", "S", "Pt", "Te", "S", "Pt", "Te", "S", "Pt", "Te", "S", "Pt", "Te", "S", "Pt", "Te", "S", "Pt", "Te", "S", "Pt", "Te", "S", "Pt", "Te", "S", "Pt", "Te", "S", "Pt", "Te"], "cell": [[12.949378, 0.0, 0.0], [-6.474689, 11.214491, 0.0], [0.0, 0.0, 24.650589]], "positions": [[-1.494159, 8.914082, 7.0], [-2.988318, 10.351838, 8.078039], [-2.988318, 10.351838, 10.51785], [-1.494159, 8.914082, 11.595889], [1.992212, 8.051429, 7.0], [0.498053, 9.489185, 8.078039], [0.498053, 9.489185, 10.51785], [1.992212, 8.051429, 11.595889], [5.478583, 7.188776, 7.0], [3.984424, 8.626532, 8.078039], [3.984424, 8.626532, 10.51785], [5.478583, 7.188776, 11.595889], [8.964954, 6.326123, 7.0], [7.470795, 7.763878, 8.078039], [7.470795, 7.763878, 10.51785], [8.964954, 6.326123, 11.595889], [-0.498053, 5.46347, 7.0], [-1.992212, 6.901225, 8.078039], [-1.992212, 6.901225, 10.51785], [-0.498053, 5.46347, 11.595889], [2.988318, 4.600817, 7.0], [1.494159, 6.038572, 8.078039], [1.494159, 6.038572, 10.51785], [2.988318, 4.600817, 11.595889], [6.474689, 3.738163, 7.0], [4.98053, 5.175919, 8.078039], [4.98053, 5.175919, 10.51785], [6.474689, 3.738163, 11.595889], [9.96106, 2.87551, 7.0], [8.466901, 4.313266, 8.078039], [8.466901, 4.313266, 10.51785], [9.96106, 2.87551, 11.595889], [0.498053, 2.012857, 7.0], [-0.996106, 3.450613, 8.078039], [-0.996106, 3.450613, 10.51785], [0.498053, 2.012857, 11.595889], [3.984424, 1.150204, 7.0], [2.490265, 2.587959, 8.078039], [2.490265, 2.587959, 10.51785], [3.984424, 1.150204, 11.595889], [7.470795, 0.287551, 7.0], [5.976636, 1.725306, 8.078039], [5.976636, 1.725306, 10.51785], [7.470795, 0.287551, 11.595889], [4.482477, 10.639389, 7.0], [9.463007, 0.862653, 8.078039], [9.463007, 0.862653, 10.51785], [4.482477, 10.639389, 11.595889], [-4.98053, 9.776736, 7.0], [0.0, 0.0, 8.078039], [0.0, 0.0, 10.51785], [-4.98053, 9.776736, 11.595889], [8.942918, 0.17, 14.997889], [10.022033, 2.039082, 16.20687], [7.863803, 2.039082, 17.650589], [5.705574, 5.777246, 14.997889], [6.784689, 7.646327, 16.20687], [4.626458, 7.646328, 17.650589], [5.705574, 2.039082, 14.997889], [6.784689, 3.908164, 16.20687], [4.626459, 3.908164, 17.650589], [-0.769116, 9.515409, 14.997889], [6.784689, 0.17, 16.20687], [4.626459, 0.17, 17.650589], [2.468229, 7.646328, 14.997889], [3.547344, 9.515409, 16.20687], [1.389114, 9.51541, 17.650589], [2.468229, 3.908164, 14.997889], [3.547344, 5.777246, 16.20687], [1.389114, 5.777246, 17.650589], [2.468229, 0.17, 14.997889], [3.547344, 2.039082, 16.20687], [1.389114, 2.039082, 17.650589], [-0.769115, 5.777246, 14.997889], [0.31, 7.646327, 16.20687], [-1.848231, 7.646328, 17.650589], [-0.769115, 2.039082, 14.997889], [0.31, 3.908164, 16.20687], [-1.84823, 3.908164, 17.650589], [5.705573, 9.515409, 14.997889], [0.31, 0.17, 16.20687], [11.101148, 0.17, 17.650589], [-4.00646, 7.646328, 14.997889], [-2.927345, 9.515409, 16.20687], [-5.085575, 9.51541, 17.650589], [8.942918, 3.908164, 14.997889], [-2.927345, 5.777246, 16.20687], [7.863803, 5.777246, 17.650589]]}, "relaxed": {"symbols": ["S", "Ga", "Ga", "S", "S", "Ga", "Ga", "S", "S", "Ga", "Ga", "S", "S", "Ga", "Ga", "S", "S", "Ga", "Ga", "S", "S", "Ga", "Ga", "S", "S", "Ga", "Ga", "S", "S", "Ga", "Ga", "S", "S", "Ga", "Ga", "S", "S", "Ga", "Ga", "S", "S", "Ga", "Ga", "S", "S", "Ga", "Ga", "S", "S", "Ga", "Ga", "S", "S", "Pt", "Te", "S", "Pt", "Te", "S", "Pt", "Te", "S", "Pt", "Te", "S", "Pt", "Te", "S", "Pt", "Te", "S", "Pt", "Te", "S", "Pt", "Te", "S", "Pt", "Te", "S", "Pt", "Te", "S", "Pt", "Te", "S", "Pt", "Te"], "cell": [[12.949378, 0.0, 0.0], [-6.474689, 11.214491, 0.0], [0.0, 0.0, 24.589752]], "positions": [[-1.49647, 8.911037, 7.000974], [-2.990095, 10.353376, 8.072601], [-2.991507, 10.355638, 10.513885], [-1.501999, 8.905985, 11.57097], [1.989114, 8.054835, 7.001193], [0.49235, 9.492476, 8.072322], [0.491453, 9.493424, 10.507242], [1.984508, 8.057694, 11.561588], [5.479939, 7.188763, 7.001326], [3.985223, 8.627776, 8.07166], [3.987064, 8.628606, 10.510655], [5.476727, 7.195353, 11.581091], [8.963433, 6.324695, 7.000748], [7.474253, 7.761949, 8.075356], [7.475996, 7.762441, 10.516754], [8.966384, 6.316883, 11.581995], [-0.495823, 5.463511, 7.001076], [-1.993338, 6.896148, 8.07162], [-1.996086, 6.898651, 10.506085], [-0.492735, 5.458662, 11.557717], [2.990031, 4.601067, 7.000686], [1.49767, 6.040857, 8.070408], [1.496341, 6.039787, 10.502176], [2.993552, 4.610845, 11.571146], [6.474374, 3.737909, 7.0], [4.984777, 5.176954, 8.075169], [4.989363, 5.179038, 10.514857], [6.476162, 3.739924, 11.595709], [9.958918, 2.874049, 7.000629], [8.465254, 4.309408, 8.075917], [8.464879, 4.306549, 10.516748], [9.964043, 2.869384, 11.581048], [0.499161, 2.009979, 7.000854], [-0.997047, 3.447666, 8.070915], [-0.998215, 3.443836, 10.508093], [0.506023, 2.014327, 11.579046], [3.984643, 1.151506, 7.001053], [2.490962, 2.59197, 8.073951], [2.492346, 2.592709, 10.512893], [3.983844, 1.152353, 11.585839], [7.469339, 0.288865, 7.000267], [5.974521, 1.728454, 8.076381], [5.973, 1.730481, 10.517944], [7.462275, 0.286974, 11.584669], [4.484014, 10.641733, 7.001114], [9.458068, 0.860249, 8.075163], [9.456177, 0.85787, 10.515567], [4.47967, 10.642946, 11.584608], [-4.983247, 9.777521, 7.001596], [-0.000308, 0.000242, 8.075022], [0.00026, -0.001305, 10.516062], [-4.982008, 9.774496, 11.588035], [8.948301, 0.170729, 14.911025], [10.021449, 2.039707, 16.126352], [7.86467, 2.041305, 17.589752], [5.708671, 5.768427, 14.911054], [6.78507, 7.646267, 16.122923], [4.629053, 7.645444, 17.583581], [5.708452, 2.037621, 14.906015], [6.785219, 3.906654, 16.127131], [4.628411, 3.902783, 17.58791], [-0.760546, 9.524354, 14.917638], [6.788364, 0.17206, 16.128012], [4.629417, 0.17048, 17.584773], [2.476781, 7.637739, 14.922851], [3.551347, 9.514952, 16.126583], [1.393344, 9.519367, 17.586109], [2.462484, 3.901211, 14.91929], [3.550216, 5.774203, 16.131155], [1.390075, 5.775316, 17.585386], [2.4684, 0.171685, 14.90657], [3.547587, 2.036937, 16.125908], [1.389609, 2.035847, 17.582899], [-0.774023, 5.783049, 14.928025], [0.311897, 7.648032, 16.133168], [-1.849514, 7.649325, 17.585127], [-0.77805, 2.03889, 14.909575], [0.308284, 3.90597, 16.130917], [-1.852629, 3.90872, 17.586345], [5.708454, 9.511941, 14.903635], [0.311166, 0.169338, 16.12116], [11.102277, 0.172129, 17.581459], [-4.004428, 7.653146, 14.908447], [-2.926494, 9.516812, 16.125413], [-5.086166, 9.515371, 17.579307], [8.93761, 3.912333, 14.909683], [-2.929503, 5.779855, 16.130414], [7.859744, 5.776934, 17.585442]]}}, "notes_on_the_results": {"warnings": ["One barrier is too near zero for this method to settle the type of alignment."]}, "run_times": ["r²SCAN+rVV10 relaxation of a free sheet in VASP, on 9×9 k-points (4 atoms): 364 s on 16 vCPUs (AMD EPYC).", "r²SCAN and HSE06 bands of a free sheet in VASP, on 18×18 k-points (4 atoms): 616 s on 16 vCPUs (AMD EPYC).", "r²SCAN bands of a free sheet with spin–orbit coupling in VASP, on 36×36 k-points (4 atoms): 1,015 s on 16 vCPUs (AMD EPYC).", "r²SCAN+rVV10 relaxation of a free sheet in VASP, on 8×8 k-points (3 atoms): 341 s on 16 vCPUs (Intel Xeon).", "r²SCAN and HSE06 bands of a free sheet in VASP, on 12×12 k-points (3 atoms): 122 s on 16 vCPUs (AMD EPYC).", "r²SCAN bands of a free sheet with spin–orbit coupling in VASP, on 24×24 k-points (3 atoms): 206 s on 16 vCPUs (Intel Xeon).", "r²SCAN+rVV10 search for the stack's spacing in VASP, on 2×2 k-points (88 atoms): 4,920 s on 60 vCPUs (AMD EPYC).", "r²SCAN+rVV10 relaxation of the stack in VASP, on 2×2 k-points (88 atoms): 2,868 s on 60 vCPUs (AMD EPYC).", "r²SCAN+rVV10 energy and dipole of the stack in VASP, on 2×2 k-points (88 atoms): 944 s on 60 vCPUs (AMD EPYC).", "r²SCAN+rVV10 energy and dipole of the stack's lower sheet in VASP, on 2×2 k-points (52 atoms): 7,358 s on 60 vCPUs (AMD EPYC).", "r²SCAN+rVV10 energy and dipole of the stack's upper sheet in VASP, on 2×2 k-points (36 atoms): 423 s on 60 vCPUs (AMD EPYC)."]}